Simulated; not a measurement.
{"formula": "YSc3", "space_group": "P-6m2", "property": "orbital make-up of the electronic states", "method": {"name": "r²SCAN, with Löwdin's projections of the states", "program": "our DFT code", "known_error": "In our tests on 61 crystals, our DFT code and VASP agreed within 0.05 eV on a centre and 1 point on a share nine times in ten, but another choice of orbitals often changes a share by 10 to 60% of itself, and typically moves a centre by 0.1 eV, or by 0.3 for an early metal's d and 0.7 for a metal's p."}, "notes": ["Our DFT code projects the states on free atoms' orbitals, made orthogonal by Löwdin's method, and our own script averages over energy, so counts and shares are approximate.", "A shell's centre is the mean energy of the middle 80% of its filled states, over all its element's atoms, and its marks are the means around their 10% and 90% points. Its count includes its share of the bonds, so a formally empty shell has one too.", "Energies are from the Fermi level, and states are counted down to −17 eV. A shell may have gaps between its marks, so its centre is a mean and needn't be a level. Weight in a distant band can pull a mark far out, and the centre too.", "Densities of states are of both spins, and are converged to about 5%, except beside narrow peaks and in dips. Those at the Fermi level are averaged over about 0.1 eV, so beside a steep edge they take in its tail.", "The rest of the states lies in shells that aren't named, such as most elements' outer s, or in no orbital, as between the atoms. Most metals' empty p shells aren't projected on, so their neighbours' counts and shares take in part of that weight.", "The d shells of Y and Sc are wide enough to take in part of the neighbours' states, so their weight in the filled states and at the Fermi level can be too high.", "The remaining notes are on the crystal's structure and ground state.", "r²SCAN can give a metal moments that are too large, or that the real one lacks, and can choose the wrong order."], "caution": "The crystal's structure or ground state is in some doubt; see the notes after the results.", "structure": {"cell": {"a": 3.383, "c": 10.931}, "sites": [["Y", "1a", 0, 0, 0], ["Sc", "1b", 0, 0, 0.5], ["Sc", "2h", "1/3", "2/3", 0.2602]], "relaxed_in": "r²SCAN", "starting_structure": "a calculated one from the Alexandria database"}, "values": {"filled_shells": {"Y 4d": {"electrons_per_atom": 2.2, "centre_eV": -1.14, "lower_mark_eV": -2.3, "upper_mark_eV": -0.3}, "Sc 3d": {"electrons_per_atom": 1.8, "centre_eV": -0.91, "lower_mark_eV": -2.0, "upper_mark_eV": -0.2}}, "states_at_the_fermi_level_per_eV_per_atom": 0.78, "mean_states_per_eV_per_atom_in_ranges_from_the_fermi_level": {"−1.5 to 0 eV": 1.19, "−0.3 to 0 eV": 0.85, "0 to 0.3 eV": 1.05, "0 to 1.5 eV": 1.71}, "shares_at_the_fermi_level_percent": {"Sc 3d": 68, "Y 4d": 22, "the rest": 10}, "states_at_the_fermi_level_per_eV_per_atom_of_its_element": {"Y 4d": 0.69, "Sc 3d": 0.71}}, "ground_state": {"method": "r²SCAN", "program": "our DFT code", "energy_above_hull_meV_per_atom": 45, "magnetic_order": "ferromagnetic", "kind_of_order_is_decided_in_this_method": false}, "notes_on_the_results": {"notes": ["Within 1.5 eV of the Fermi level the density of states, per eV and atom and averaged over about 0.1 eV, is highest (2.53) at +1.30 eV. Within 1.5 eV of the Fermi level it is lowest (0.75) at −0.05 eV.", "The remaining notes are on the crystal's structure and ground state.", "Another structure of this formula, one built by analogy with a form of Lu₃Y, in space group P6_3/mmc, lies 22 meV per atom below the crystal.", "The magnetic order is undecided, since the lowest states are too close to rank with confidence."]}, "run_times": {"this_property": ["Our DFT code, r²SCAN single point with density of states (4 atoms, 576 k-points, 2,904-point k-mesh for the density of states, spin-polarised): 2.3 min on 4 vCPUs (Intel Xeon)."]}}